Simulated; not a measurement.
{"material": "amorphous Si₆₁La₃₉ oxynitride with 20% N", "nominal_atomic_percent": {"La": 14.77, "N": 12.43, "O": 49.71, "Si": 23.1}, "how_its_cells_were_made": "The learned potential PET-MAD-S 1.6 cooled 6 melts of about 102 atoms (starting temperature 3700 to 4200 K) at 82 to 93 K/ps, with its pressure corrected to DFT's, to 45% of their starting temperature, and then to 300 K in a few ps. VASP, in r²SCAN+rVV10 without spin, then relaxed each glass's atoms and volume at 0 K. Springs kept the hot anions from pairing. So fast a quench leaves more disorder than a real glass has, and the composition may really crystallise or unmix.", "cell": "Number 6 of 6. One cell's values scatter about the glass's.", "atoms_in_the_cell": {"La": 15, "N": 13, "O": 51, "Si": 24}, "structure": {"method": "A learned potential's quench, last relaxed in r²SCAN+rVV10 by our DFT code.", "cubic_cell_side_angstrom": 11.328, "positions_angstrom": {"La": [[4.94, 3.76, 2.75], [3.65, 10.76, 2.1], [10.48, 5.12, 0.91], [2.04, 4.98, 8.55], [6.02, 7.65, 5.16], [7.73, 10.08, 7.49], [0.21, 4.21, 4.51], [3.17, 2.12, 5.92], [8.78, 9.93, 3.16], [0.14, 0.91, 3.14], [6.79, 4.2, 10.26], [0.55, 11.25, 9.04], [10.27, 7.53, 8.64], [3.77, 1.72, 10.44], [7.75, 3.25, 6.2]], "N": [[9.69, 2.82, 11.29], [0.21, 10.1, 1.53], [7.52, 8.67, 9.81], [1.9, 10.0, 3.68], [8.5, 7.38, 3.78], [1.21, 2.12, 10.79], [10.03, 10.94, 4.73], [7.12, 7.42, 1.14], [5.95, 6.26, 3.06], [3.2, 3.5, 0.97], [1.0, 6.95, 7.95], [10.76, 6.7, 5.61], [5.22, 5.32, 0.61]], "O": [[5.83, 2.21, 9.35], [11.14, 9.29, 10.16], [1.24, 3.08, 7.33], [4.72, 0.84, 4.13], [5.58, 2.22, 6.68], [2.44, 8.58, 10.99], [8.04, 4.61, 8.34], [1.6, 7.73, 1.98], [3.49, 10.28, 6.09], [0.09, 4.53, 10.09], [10.99, 0.91, 6.95], [10.11, 3.37, 6.39], [6.92, 10.53, 5.21], [10.89, 8.45, 3.49], [5.26, 11.23, 8.0], [3.96, 4.23, 9.88], [3.45, 4.15, 4.41], [6.31, 6.32, 8.9], [10.65, 2.23, 8.87], [8.29, 7.27, 7.38], [0.62, 3.38, 1.96], [2.84, 0.73, 8.08], [2.23, 1.22, 1.79], [1.92, 8.08, 5.57], [9.14, 9.16, 0.67], [7.27, 2.76, 1.76], [9.24, 6.77, 10.88], [10.72, 5.91, 3.05], [3.11, 9.6, 8.65], [1.02, 10.37, 6.3], [6.77, 5.48, 6.26], [9.44, 0.75, 1.93], [6.86, 0.23, 2.76], [10.12, 0.09, 10.86], [1.81, 5.55, 5.81], [7.63, 1.07, 7.75], [4.82, 8.18, 10.04], [4.18, 7.73, 1.42], [5.89, 8.58, 7.61], [7.64, 0.85, 0.15], [4.2, 6.57, 5.49], [3.93, 10.66, 10.92], [8.25, 5.06, 2.13], [1.26, 2.15, 4.69], [5.24, 9.64, 3.51], [9.53, 3.15, 3.52], [2.56, 6.02, 0.11], [6.99, 3.63, 4.06], [5.18, 1.41, 1.12], [3.7, 4.3, 6.96], [10.13, 9.93, 7.47]], "Si": [[8.13, 3.59, 2.93], [1.75, 2.63, 1.07], [5.53, 6.76, 1.48], [0.84, 9.06, 2.68], [3.44, 5.21, 5.66], [2.68, 7.48, 0.82], [0.96, 6.95, 6.27], [10.18, 7.07, 4.09], [7.4, 5.96, 7.65], [8.18, 8.0, 11.21], [7.59, 6.55, 2.64], [6.15, 7.98, 9.1], [11.08, 2.5, 7.31], [5.87, 11.02, 4.08], [3.71, 10.74, 7.66], [2.11, 9.65, 5.33], [6.74, 1.22, 1.44], [3.71, 4.8, 0.06], [3.65, 9.27, 10.16], [10.75, 10.79, 6.18], [10.54, 9.91, 0.21], [9.26, 1.24, 0.4], [6.06, 1.39, 7.96], [11.09, 2.93, 10.3]]}}, "density": {"method": "The volume that VASP's r²SCAN+rVV10 gave after the learned potential's quench.", "known_error": "It was 4% from the measured density (root mean square) in 45 oxide glasses and dense films.", "g_per_cm3": 4.29}, "thermal_conductivity": {"method": "Calculated by the harmonic theory of Allen and Feldman, in r²SCAN+rVV10 without spin, by our plane-wave PAW DFT code. That relaxed the cell's atoms again at its volume, to 0.003 eV/Å, and found its force constants by perturbation theory, at 500 eV and Γ. They were interpolated to 4×4×4 wavevectors, with the long-ranged forces of the Born charges. A mode's diffusivity sums its couplings to the others by the heat flux, and we gave that sum's delta function a Gaussian's standard deviation of 1.3 meV, which is four spacings of the lower half of the modes. The modes have Bose–Einstein statistics, and the structure is frozen at every temperature. Anharmonicity, the long free paths of sound waves, any electrons' heat and a film's interfaces are left out.", "known_error": "It usually reads low, and it failed its check on films. For about 55 bulk oxide glasses at room temperature, it gave a median 0.8 of the measured value, and 0.65 to 1.1 for eight in ten. About a quarter of those were measured as diffusivities, which we multiplied by our own heat capacities. For 19 oxide and nitride films the median was 0.8 too, but that range was 0.5 to 1.6, and it predicted the changes between one laboratory's films no better than assuming none. In–Zn and In–Ga–Zn oxides read 0.45 to 0.75, and no oxide of Hf or Zr could be checked. Other temperatures are nearly unchecked, and the cold values can be much lower still, as Si₃N₄'s was at 100 K.", "at_300_k_w_per_m_k": 0.671, "along_x_y_and_z_at_300_k_w_per_m_k": [0.674, 0.665, 0.674], "by_temperature_w_per_m_k": {"100 K": 0.355, "150 K": 0.476, "200 K": 0.562, "250 K": 0.625, "300 K": 0.671, "400 K": 0.734, "500 K": 0.772, "600 K": 0.796}}, "dielectric_response": {"method": "Perturbation theory in r²SCAN+rVV10 by our DFT code, on a shifted 2×2×2 mesh, with the ions' part from the harmonic modes at Γ. One soft mode can dominate that part in a cell.", "known_error": "These weren't themselves checked against measurements. In 356 oxide cells both constants were a median 2% above those of a method in VASP, whose static constant erred by about 25% against measured oxides. That one was 1.6 to 1.8 times too high for five of nine films with much La or Zr, and only 0.4 to 0.6 of the four highest measured constants, those of Nb₂O₅, SrTa₂O₆, LaLuO₃ and a bismuth borate.", "electronic_dielectric_constant": 3.43, "static_dielectric_constant": 16.1, "mean_born_charges_e": {"La": 4.02, "N": -2.43, "O": -2.06, "Si": 3.17}}, "run_times": ["r²SCAN+rVV10 relaxation, perturbation theory with a field and Allen–Feldman sums in our DFT code (103 atoms): 583 s on 16 vCPUs (AMD EPYC)."]}